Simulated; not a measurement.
{"formula": "TlYSe2", "space_group": "P6_3/mmc", "property": "relaxed structure and formation energy", "method": {"name": "r²SCAN+rVV10", "program": "our DFT code"}, "notes": ["A learned potential took the relaxation's first steps, and DFT finished it. No distortion of lower symmetry was looked for, except any that an order of spins or orbitals brings, so the crystal may be unstable against one.", "The values with spin–orbit coupling rest on a further run, with no atom moved. All the others leave it out. In our tests on six compounds, our DFT code and VASP differed by 0.01 eV per atom on average in the coupling's effect on the formation energy.", "The hull is built from a list of measured and predicted phases of these elements, in the same method. Most of those were relaxed by a learned potential and then loosely by DFT, which in a few left the potential's cell as it was.", "In our tests the cohesive energies of 22 transition metals missed by 0.4 eV per atom on average, and a compound carries its elements' errors in proportion.", "Without spin–orbit coupling, which lowers free atoms of Tl, Pb, Bi and Po, the cohesive energy is too high.", "The formation energy is relative to hcp Tl, hcp Y (ferromagnetic in r²SCAN+rVV10, unlike the real metal; the moments lower that metal by about 40 meV per Y atom) and trigonal Se.", "The gap in r²SCAN+rVV10 is typically 20 to 30% too narrow, by our tests.", "With spin–orbit coupling a gap in r²SCAN+rVV10 is usually too narrow, so it needn't be nearer the real one than the gap without."], "caution": "Some of these results are doubtful; see the notes after them.", "structure": {"cell": {"a": 4.129, "c": 15.464}, "sites": [["Tl", "2c", "1/3", "2/3", 0.25], ["Y", "2a", 0, 0, 0], ["Se", "4f", "1/3", "2/3", 0.603]], "relaxed_in": "r²SCAN+rVV10", "before_relaxation": {"source": "a calculated one from the Alexandria database", "space_group": "P6_3/mmc", "cell": {"a": 4.179, "c": 15.624}, "sites": [["Tl", "2c", "1/3", "2/3", 0.25], ["Y", "2a", 0, 0, 0], ["Se", "4f", "1/3", "2/3", 0.6022]]}}, "values": {"formation_energy_eV_per_atom": -1.605, "energy_above_hull_meV_per_atom": 0, "cohesive_energy_eV_per_atom": 4.63, "band_gap_eV": 1.46, "gap_is_direct": false, "least_direct_gap_eV": 2.5, "density_g_per_cm3": 6.56, "volume_Å3_per_atom": 28.54, "magnetic_order": "none", "formation_energy_with_spin_orbit_eV_per_atom": -1.567, "band_gap_with_spin_orbit_eV": 1.24, "least_direct_gap_with_spin_orbit_eV": 2.39, "dimensions_of_bonding": 3, "is_polar": false, "nearest_neighbours_Å": {"Y–Se": 2.87, "Tl–Se": 3.29}, "neighbours": {"Tl": "6 Se at 3.29 Å [TlSe₆ trigonal prism]", "Y": "6 Se at 2.87 Å [YSe₆ octahedron]", "Se": "3 Y at 2.87 Å and 3 Tl at 3.29 Å"}, "lowest_mixture_of_other_formulas": [{"formula": "Tl3YSe3", "space_group": "P2_1/m", "share_of_atoms": 0.583, "formation_energy_eV_per_atom": -1.092, "structure_is_from": "Alexandria"}, {"formula": "Y2Se3", "space_group": "Fddd", "share_of_atoms": 0.417, "formation_energy_eV_per_atom": -2.192, "structure_is_from": "the Materials Project"}], "energy_above_that_mixture_meV_per_atom": -54}, "measured": ["Measured on TlYSe2 (monoclinic): density 6.34 g/cm³ (X-ray)."], "notes_on_the_results": {"notes": ["Through its 6 Se, Tl shares edges with 6 Tl and 6 Y, and corners with 6 Y. Through its 6 Se, Y shares edges with 6 Tl and 6 Y, and corners with 6 Tl.", "Another structure of this formula, one from the Materials Project in space group R-3m, lies 3 meV per atom below the crystal, which counts as a tie, and has nearly the same volume.", "No moments survive from a start with parallel spins.", "The band gap is indirect, from Γ to K. The least direct gap lies at Γ."], "on_the_method": {"known_error": "On compounds with a large volume per atom in our tests, it missed measured formation enthalpies by 0.06 eV per atom and volumes by 1.7% on average. Its competing phases and elements may have used any of our builds. Put on one zero, their energies agreed within 0.13 meV per atom in nine of ten, but about one magnetic run in fifty ended in another state."}}, "run_times": {"relaxation_and_ground_state": ["The learned potential PET-MAD, first guess at the structure, which DFT may not use (8 atoms): 11 s on 4 vCPUs (AMD EPYC).", "Our DFT code, r²SCAN+rVV10 single point, 2 runs (8 atoms): 7 s (50 k-points) and 20 s (72 k-points, spin-polarised) on 4 vCPUs (Intel Xeon).", "Our DFT code, r²SCAN+rVV10 relaxation (8 atoms, 72 k-points, 5 steps): 20 s on 4 vCPUs (Intel Xeon).", "Our DFT code, r²SCAN+rVV10 relaxation (8 atoms, 243 k-points, 3 steps): 7 s on 16 vCPUs (Intel Xeon).", "Our DFT code, r²SCAN+rVV10 single point with band energies, 2 runs (8 atoms, 72 k-points): 11 s (bands at 6 k-points) and 15 s (bands at 47 k-points) on 4 vCPUs (Intel Xeon).", "Our DFT code, r²SCAN+rVV10+SOC single point with band energies, 2 runs (8 atoms, 50 k-points): 5 s (bands at 8 k-points) and 7 s (with a search for the band edges over many further k-points) on 16 vCPUs.", "Together these used 11 vCPU-minutes."]}}